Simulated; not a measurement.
{"formula": "Ag2Cr3NbS8", "space_group": "P2/m", "property": "refractive index and optical absorption", "method": {"name": "r²SCAN by independent particles, moved to HSE06's gap, without excitons, local fields, phonons or spin–orbit coupling", "program": "dft", "known_error": "We have no test on magnets, and in our tests on 54 other crystals with direct gaps over 1.2 eV, it missed the refractive index measured below the gap by 3% on average."}, "notes": ["In a magnet one shift for all transitions is crude, and those within an ion's own shell, which colour many such crystals, are missing.", "HSE06 can open a false gap in a magnetic chalcogenide, pnictide or intermetallic compound of V, Cr, Fe, Co or Ni that is really a metal, or make a real gap far too wide: in one of our tests three times the measured one.", "The onsets share the error of HSE06's gap. In our tests on 44 magnetic insulators of 3d metals, HSE06 missed the measured gap, mostly an edge of absorption, by 0.7 eV on average, and was usually too wide.", "The remaining notes are on the crystal's structure and ground state.", "r²SCAN can choose the wrong magnetic order, or give one to a crystal that really has none."], "caution": "The crystal's structure or ground state is in some doubt; see the notes after the results.", "values": {"refractive_index_at_long_wavelengths": 3.44, "electronic_permittivity": 11.9, "refractive_index_at_589_nm": 3.34, "refractive_index_at_589_nm_by_polarisation": {"at 6° from a": 3.2, "along b": 3.4, "nearly perpendicular to the ab plane": 3.42}, "birefringence_at_long_wavelengths": 0.479, "birefringence_at_589_nm": 0.213, "abbe_number": null, "onset_of_direct_absorption_at_1_per_μm_eV": 1.07, "onset_above_band_gap_eV": 0.22, "onset_of_direct_absorption_at_10_per_μm_eV": 1.33, "direct_absorption_at_589_nm_per_μm": 30, "efficiency_of_an_ideal_solar_cell_0.5_μm_thick_by_direct_absorption_percent": 24.8}, "structure": {"cell": {"a": 6.003, "b": 6.951, "c": 6.559, "beta": 96.86}, "sites": [["Ag", "1a", 0, 0, 0], ["Ag", "1b", 0, 0.5, 0], ["Cr", "1c", 0, 0, 0.5], ["Cr", "2l", 0.5, 0.2507, 0.5], ["Nb", "1f", 0, 0.5, 0.5], ["S", "2m", 0.3091, 0, 0.3019], ["S", "2n", 0.3152, 0.5, 0.2878], ["S", "4o", 0.1974, 0.2456, 0.7144]], "relaxed_in": "r²SCAN", "starting_structure": "a calculated one from the Materials Project"}, "ground_state": {"method": "r²SCAN", "program": "dft", "energy_above_hull_meV_per_atom": 38, "magnetic_order": "antiferromagnetic"}, "notes_on_the_results": {"notes": ["Every transition is moved up by 0.40 eV, which makes the least direct gap 0.86 eV, as in HSE06. That is also its band gap.", "The transition across r²SCAN's least direct gap is weak: its Kane energy 2|p|²/m is 0.16 eV, as a mean over polarisations. The first transition at that point whose mean Kane energy is 1 eV or more lies 1.61 eV higher.", "Some polarisation reaches 1 per μm at 0.92 eV, and at 1.27 eV all of them do, a spread of 0.35 eV. The first polarisation lies at 22° from a and the last at 17° from c, 79° apart.", "Up to 8 eV, the mean ε₂, smoothed by 0.1 eV, has peaks of 9.1 at 2.0 eV, 9.7 at 3.2 eV and 8.4 at 5.2 eV.", "Light of 589 nm lies above the direct gap, so the index there is the real part of a complex one, which we haven't tested and which can change fast with the wavelength. The mean index doesn't rise from 656 nm to 486, where it is 3.66 and 3.03, so it has no Abbe number.", "Sunlight (AM1.5G) offers 52.2 mA/cm² above the band gap of 0.86 eV, of which a film 500 nm thick on a mirror, with no reflection at its front, absorbs 47.3. With only the radiative loss of a perfect absorber with that gap, a film's efficiency would be 24.8%.", "The remaining notes are on the crystal's structure and ground state.", "Another structure of this formula, one from the Materials Project in space group C2, lies 27 meV per atom below the crystal.", "Without a U, the gap in r²SCAN of a compound with moments on an open d shell can be several times too narrow."]}, "run_times": {"this_property": ["HSE06 single point with band energies (28 atoms, 16 k-points, bands at 2 k-points, spin-polarised): 2.1 min on 32 vCPUs (Intel Xeon).", "PBEsol+U single point (28 atoms, 9 k-points, spin-polarised): 35 s on 4 vCPUs (Intel Xeon).", "HSE06 single point (28 atoms, 16 k-points, spin-polarised): 57 s on 32 vCPUs (AMD EPYC).", "r²SCAN single point with independent-particle optics (28 atoms, 80 k-points, 20-point k-mesh for the optics, 286 bands, k·p interpolation between the k-points, spin-polarised): 3.0 min on 16 vCPUs (Intel Xeon).", "r²SCAN single point with independent-particle optics (28 atoms, 80 k-points, 1 k-point for the optics, 74 empty bands, spin-polarised): 84 s on 16 vCPUs (Intel Xeon).", "Together these used 2.8 vCPU-hours."]}}